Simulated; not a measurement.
{"formula": "YGaS3", "space_group": "Ama2", "property": "electric field gradients and quadrupole couplings", "method": {"name": "r²SCAN+rVV10", "program": "dft", "known_error": "In our tests on 74 crystals, 83 quadrupole couplings of various elements lay typically 10% from the measured ones, and within 25% four times in five, though small ones can be far off."}, "notes": ["The gradients are for atoms at rest. Vzz is the tensor's principal value of largest size. A coupling is the size of eQVzz/h, for the isotope's tabulated quadrupole moment Q (Stone, IAEA, INDC(NDS)-0833, 2021). A site's number counts its element's sites in the structure's order.", "The remaining notes are on the crystal's structure and ground state.", "The gap in r²SCAN+rVV10 is typically 20 to 30% too narrow, by our tests."], "values": {"sites": {"Y": {"Vzz_1e21_V_per_m2": 2.58, "asymmetry": 0.49}, "Ga": {"Vzz_1e21_V_per_m2": 4.5, "asymmetry": 0.46, "Vzz_axis": "at 86° to its shortest bond (to S)", "isotope": "69Ga", "quadrupole_coupling_size_MHz": 18.6, "highest_NQR_line_MHz": 9.63}, "S1": {"Vzz_1e21_V_per_m2": 11.0, "asymmetry": 0.78, "isotope": "33S", "quadrupole_coupling_size_MHz": 18.5, "highest_NQR_line_MHz": 10.1}, "S2": {"Vzz_1e21_V_per_m2": 6.73, "asymmetry": 0.5, "isotope": "33S", "quadrupole_coupling_size_MHz": 11.3, "highest_NQR_line_MHz": 5.87}, "S3": {"Vzz_1e21_V_per_m2": 10.3, "asymmetry": 0.11, "isotope": "33S", "quadrupole_coupling_size_MHz": 17.4, "highest_NQR_line_MHz": 8.69}}}, "structure": {"cell": {"a": 3.861, "b": 20.722, "c": 6.328}, "sites": [["Y", "4b", 0.25, 0.1698, 0], ["Ga", "4b", 0.25, 0.3834, 0.0646], ["S", "4b", 0.25, 0.0713, 0.7063], ["S", "4b", 0.25, 0.2822, 0.2301], ["S", "4b", 0.25, 0.39, 0.7133]], "relaxed_in": "r²SCAN+rVV10", "starting_structure": "a calculated one from the Alexandria database"}, "ground_state": {"method": "r²SCAN+rVV10", "program": "dft", "energy_above_hull_meV_per_atom": 63, "magnetic_order": "none"}, "notes_on_the_results": {"notes": ["By Löwdin's projections, Ga's p orbital along the axis of Vzz holds 0.52 electrons, and the two across it 0.57 each on average. These counts move charge from anions to cations, so they compare only between sites with like neighbours, and to about 0.03 electron. In our tests an imbalance of under 0.2 electron followed the gradient poorly."]}, "run_times": {"this_property": ["r²SCAN+rVV10 single point with electric field gradients (10 atoms, 144 k-points): 32 s on 4 vCPUs (AMD EPYC).", "r²SCAN+rVV10 single point (10 atoms, 144 k-points): 30 s on 4 vCPUs (AMD EPYC).", "Together these used 4.1 vCPU-minutes."]}}